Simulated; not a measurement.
{"series": "On bare monoclinic ZrO₂(-111), one Zr atom takes one Me₂amd after another", "what_changes": "their number", "about": "These values are gathered from the members' own records, and the series may have further members that aren't given here. A pair of members is compared in the methods that have both. The methods disagree on it if two put it in opposite orders, each by more than any stated margin, and it's otherwise too close to tell if one is within that margin. Signs are counted likewise. A percentage is null where the mean size is within the margin. Agreement between methods doesn't show that they're right.", "quantities": [{"quantity": "the energy to take up the last ligand from its acid, in eV", "methods_and_checks": ["A model of a step in thermal atomic layer etching. Materials and reagents are varied systematically, so this pair needn't be a known or workable etch. Each value is the energy of its equation's right side less the left, so a large positive one is a very unfavourable step. What isn't in square brackets is a gas. Each gas is the one written molecule, though some would condense or form dimers, as those of Al and Ga do strongly. Plane-wave PAW DFT, with no zero-point terms. Learned potentials proposed the structures, r²SCAN+rVV10 converged them, and any other method is a single point on those. RPBE has no dispersion term, so can put a state that dispersion binds, as it does a large adsorbed molecule, far too high. This sort missed our check against whether acetylacetone etches oxide powders continuously, a little or not at all, which tests only an order. Over 9 cases, the energy of an atom's whole removal from one flat face in r²SCAN+rVV10 put 7 of 20 like pairs (35%) in the measured order, where the mark was 75% and chance gives 50%. So these energies alone don't tell which oxides an acid etches. No other acid was tested. Split afterwards, 4 of 6 pairs of one valence were right, but only 3 of the other 14. The likely reason is that these energies lack the entropy of the gas that is used up, and so favour a metal that takes more ligands. With two or more ligands on the atom, one search alone can miss a far lower form. "], "members": [{"member": "1", "note": "[surface] + H(Me₂amd) → [Zr with 1 Me₂amd, 1 H]. Me₂amd is N,N'-dimethylacetamidinate.", "r²SCAN+rVV10": -2.08, "HSE06-D3(BJ)": -2.11, "rev-vdW-DF2": -1.75, "RPBE": -0.23, "ωB97M-V": -2.23}, {"member": "2", "note": "[Zr with 1 Me₂amd, 1 H] + H(Me₂amd) → [Zr with 2 Me₂amd, 2 H]. With 2 Me₂amd, 1 of the surface's own O has changed site. That state's energy includes this, on which the methods can differ much. Me₂amd is N,N'-dimethylacetamidinate. By a learned potential, the surface with 2 Me₂amd on its Zr atom and 2 H on its O atoms is metastable by about 0.7 eV.", "r²SCAN+rVV10": -1.42, "HSE06-D3(BJ)": -1.59, "rev-vdW-DF2": -1.17, "RPBE": 0.6, "ωB97M-V": -1.56}, {"member": "3", "note": "[Zr with 2 Me₂amd, 2 H] + H(Me₂amd) → [Zr with 3 Me₂amd, 3 H]. With 2 Me₂amd, 1 of the surface's own O has changed site. That state's energy includes this, on which the methods can differ much. With 3 Me₂amd, the Zr atom has moved 2.8 Å from its site, and is already partly removed. Me₂amd is N,N'-dimethylacetamidinate. By a learned potential, the surface with 3 Me₂amd on its Zr atom and 3 H on its O atoms is metastable by about 1.1 eV. Its own record lists a doubt.", "r²SCAN+rVV10": -0.12, "HSE06-D3(BJ)": 0.01, "rev-vdW-DF2": -0.08, "RPBE": 0.84, "ωB97M-V": -0.05}], "agreement": {"margin": 0.03, "all methods but RPBE": {"on_each_member's_sign": {"agree": 2, "disagree": 0, "too_close_to_tell": 1}, "on_each_pair's_order": {"agree": 3, "disagree": 0}}, "all methods": {"on_each_member's_sign": {"agree": 1, "disagree": 2}, "on_each_pair's_order": {"agree": 3, "disagree": 0}}, "HSE06-D3(BJ) against r²SCAN+rVV10": {"on_each_member's_sign": {"agree": 2, "disagree": 0, "too_close_to_tell": 1}, "on_each_pair's_order": {"agree": 3, "disagree": 0}, "mean_difference": -0.0233, "mean_absolute_difference_as_percent_of_the_mean_size": 9.1, "mean_absolute_difference_in_changes_between_members_as_percent_of_their_mean_size": 15.3}, "rev-vdW-DF2 against r²SCAN+rVV10": {"on_each_member's_sign": {"agree": 3, "disagree": 0}, "on_each_pair's_order": {"agree": 3, "disagree": 0}, "mean_difference": 0.207, "mean_absolute_difference_as_percent_of_the_mean_size": 17.1, "mean_absolute_difference_in_changes_between_members_as_percent_of_their_mean_size": 14.8}, "ωB97M-V against r²SCAN+rVV10": {"on_each_member's_sign": {"agree": 3, "disagree": 0}, "on_each_pair's_order": {"agree": 3, "disagree": 0}, "mean_difference": -0.0733, "mean_absolute_difference_as_percent_of_the_mean_size": 9.9, "mean_absolute_difference_in_changes_between_members_as_percent_of_their_mean_size": 11.2}, "RPBE against r²SCAN+rVV10": {"on_each_member's_sign": {"agree": 1, "disagree": 2}, "on_each_pair's_order": {"agree": 3, "disagree": 0}, "mean_difference": 1.61, "mean_absolute_difference_as_percent_of_the_mean_size": 133.4, "mean_absolute_difference_in_changes_between_members_as_percent_of_their_mean_size": 54.1}}}]}